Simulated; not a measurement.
{"film": "amorphous In–W oxide (In:W = 14:1)", "defect": "an oxygen vacancy", "series": "Oxygen vacancies in amorphous In–W oxide (In:W = 14:1), from site to site", "method": "Plane-wave PAW DFT in our DFT code, at the one k-point (¼, ¼, ¼) and at the film's own fixed lattice. r²SCAN found the structures, with the middle of a smooth cutoff at 330 eV in the searches and then at 540 eV. HSE06, DD-PBE0 and HISS are single points at those structures, at 510 eV. DD-PBE0 has 1/ε∞ = 0.24 of exact exchange, by the film's calculated ε∞, and HISS is a double range-separated hybrid. An even number of electrons was relaxed without spin, and then tested for a lower magnetic state in r²SCAN, but in the hybrids' single points only at saddles with a narrow gap, and where W has about a fifth or more of r²SCAN's highest filled level. \"HSE06, relaxed\" is no single point, but has each structure converged again in HSE06. At each charge DFT relaxed starting structures about the site, and for a full shell that stayed there a learned potential proposed more. The lowest form at the site was taken, which needn't be the lowest in the cell. Where hops were searched, it then settled, step by step, into any lower minimum that it reaches with its electrons kept, either over less than 0.2 eV or, if that minimum is no hop away, by a way no higher than its lowest hop. Values are for the settled form unless they say otherwise. No search was made for single electrons on one or two W ions, which r²SCAN may not hold. A vacancy lies at that O site of the perfect film which is left over when all O are matched to those by the least movement, so it can move while trapped electrons stay on some of the same metals. An ionised one often settles at another site, and its main level then includes that move. Annealing, which wasn't done, would let an ionised one find lower sites and the glass close up further about it, and so raise its levels. Where no other start held two electrons, some moved metals or an O by 1 to 3 Å to make room for them, and how fast such a form arises is unknown. A formation energy has the Fermi level at the conduction edge, counts O from ½O₂ and H from ½H₂ at rest, and has Kumagai and Oba's correction for a charge's images. A level (q/q′) is the Fermi level at which those charges tie. Levels are counted from the same method's conduction edge in the perfect cell, with its atoms at rest, so a negative one is in the gap and a positive one in the band. That edge is at Γ, from a 2×2×2 mesh. Electrons that spread over more than a quarter of the atoms are the band's, and give no value. Atoms' shares and charges, lengths and harmonic wavenumbers are r²SCAN's. A free energy adds the ideal gas and three modes for each atom that comes or goes, and no other change in the film's vibrations or edges. To see whether the glass itself had relaxed, each full shell's form was undone, with any missing O put back in the best of up to 25 holes. A form one hop away wasn't, and may include such a gain. It's the end of one of the lowest few hops, and others may end lower. A metal counts as bonded to O and to H within 2.65 and 2.45 Å for In and 2.55 and 2.25 Å for W. A bond to O is broken or made if it passes that by 0.15 Å on both sides. Coordinates are in Å from the O, the vacant site, the H or the middle of two H.", "film's_making": "The film is modelled by 6 cubic and periodic cells of 156 atoms, with no surface and no hydrogen of their own. They're fully oxidised (In at +3, W at +6), so no cation dopes them, and they have no carriers. A learned potential cooled each from a melt, at 30 K/ps from 1,900 to 700 K, at no pressure. Its cations began mixed at random, and cells so small can't show whether they would separate. 1 more of this film's cells was dropped for beginning to crystallise. r²SCAN relaxed the cells to zero pressure, though a cube keeps a shear stress, mostly of 1 to 2 GPa, and aged them: it put a vacancy (neutral, and +2) or a proton at each O, or a hydride beside each metal atom, relaxed, undid that and relaxed again, and kept forms that were over 0.04 eV lower with no O–O or metal–metal bond. A wider search can still find lower ones. A sputtered or ALD film isn't made so, and its structure may differ.", "known_errors": "A random sample of defects was repeated, across some tens of amorphous oxides of In or Sn with various other cations. At the same structures, 34 r²SCAN levels differed in VASP by 0.03 eV, and 70 formation energies by 0.05 (root mean squares; 2 and 4% of the gap). From each method's conduction edge, 136 levels lay on average 0.53 eV higher in r²SCAN than in the RPA with G₀W₀'s edge, and 0.38 higher in HSE06 (20 and 14% of G₀W₀'s gap). DD-PBE0's and HISS's differed from the RPA's by 2 and 4% of it (root mean squares), though their gaps are 19 and 23% wider. None of those was a one-electron level, or that of a hydroxyl's own search. The following tests are of the same methods in amorphous In–Ga–Zn oxides, and not in this film. At 34 sites r²SCAN's search was repeated with twice the effort and another seed. Of their 60 forms, 49 kept their energy within 0.05 eV. Seven came out lower, by up to 0.4 eV (about 30% of r²SCAN's gap), and four higher, by up to 0.75. Forms in five compositions were relaxed again in cells eight times as large, in r²SCAN at the lower cutoff and with no new search. Some bare vacancies then gave their electrons to the band, and fell by 0.4 to 1.5 eV (30% of r²SCAN's gap or more), so the small cell can hold forms that a film wouldn't. They were all three neutral ones whose filled level lay within 0.3 eV of the conduction edge, three of 13 from there to 0.7, and seven of nine at +1 within 0.6, but none of 13 deeper forms. With electrons kept at the defect, 39 levels moved by 0.05 eV (root mean square; 4% of that gap), and 81 formation energies by 0.06, but 20 others, in which more than five atoms move over 0.5 Å, by 0.18 (15%). Where the ionised vacancy barely stays at its site, how far it settles depends on the search. ", "lab_check": "Nothing that this method gives for defects in this film has been checked against measurements. Against six measured amorphous oxides with Sn or Mg, HSE06's gaps were on average 31% too narrow, and HISS's and DD-PBE0's 12 and 15% off (root mean squares). What follows is of the same method in oxides of In, Ga and Zn alone. We found no measured thermodynamic level or formation energy of this defect in an amorphous film, so those and their trends with composition are unchecked. In crystalline ZnO, each method makes the vacancy deep, with no stable +1 charge, as is observed. Its filled level's depth there was 32% (1.0 eV) less than its absorption peak's energy in HSE06, which misses our bar of 0.8 eV, and 9 to 11% less in DD-PBE0 and HISS. With no bar set, 53 neutral vacancies' filled levels in amorphous InGaZnO₄ were compared with the mean optical depths of states in two sorts of transistor, which were put down to vacancies only by comparison with DFT. On average HSE06's were 17 and 31% too shallow, DD-PBE0's 36 and 13% too deep, and HISS's within 15%. HSE06's gap of amorphous InGaZnO₄ is 21% under measured ones, and DD-PBE0's and HISS's are 8 to 9% over.", "cell": {"atoms": "In56 W4 O96", "side_Å": 12.8, "film's_density_g/cm³": 7.04}, "site": "cell 3, site 106 (In4), an O that was chosen at random, apart from its cell's others, but its defect then led to a lower form of the cell, in which it needn't be a typical one", "that_O_in_the_perfect_film": {"its_metals_(and_how_many_O_each_has)": "In at 2.12 Å (6 O), In at 2.13 Å (5 O), In at 2.17 Å (6 O), In at 2.29 Å (5 O)", "Bader_charge_e": -1.3, "electron's_potential_energy_over_the_mean_at_O_eV": 0.08, "atoms_within_3.5_Å_xyz": "O 0.00 0.00 0.00; In -0.70 -1.97 0.34; In -0.71 0.89 1.81; In -0.33 0.03 -2.14; In 1.88 1.24 -0.41; O 1.43 1.47 1.69; O 0.70 1.97 -1.96; O -0.84 -2.06 -1.87; O -1.25 -1.25 2.33; O 1.70 -0.73 -2.29; O -2.80 -1.37 -0.19; O -2.00 1.35 -2.00; O -2.73 0.90 1.34; O 1.47 -2.82 -0.12; O 3.34 -0.02 0.23"}, "cell's_gap_eV": {"r²SCAN": 1.37, "HSE06": 2.29, "DD-PBE0": 2.89, "HISS": 3.18, "HSE06, relaxed": 2.36}, "calculated_static_permittivity_in_the_correction": 18.3, "charges": [{"charge": "+2", "starting_structures": "28, of which 16 went to another place or bonding", "has_settled_at_another_O_site": {"its_metals_(and_how_many_O_each_has)": "In at 2.14 Å (6 O), In at 2.15 Å (5 O), In at 2.21 Å (5 O), In at 2.22 Å (6 O)", "Bader_charge_e": -1.29, "electron's_potential_energy_over_the_mean_at_O_eV": 0.16}, "from_the_chosen_site_Å": 2.65, "film's_change": {"furthest_move": "O by 2.41 Å", "move_over_0.5_Å": "6 O and 2 In", "bonds_broken": "9 In–O and 1 W–O", "bonds_made": "9 In–O"}, "atoms_within_3.5_Å_xyz": "O -1.00 0.01 1.28; In 0.32 1.59 1.52; O -1.36 -1.17 -1.59; In -2.39 0.20 -0.23; In 1.54 -1.73 0.83; O 1.16 1.40 -1.71; In 0.56 -0.48 -2.41; O 1.81 -1.58 -1.28; O 1.72 0.00 2.22; O -1.96 2.07 -1.27; O 0.17 -2.52 2.11; O -0.36 3.32 0.43; O 2.16 2.39 1.04", "formation_energy_eV": {"r²SCAN": 1.76, "HSE06": 1.74, "DD-PBE0": 2.3, "HISS": 2.65, "HSE06, relaxed": 1.8}, "of_which_the_images'_correction_in_r²SCAN_eV": 0.24, "formation_energy_at_the_chosen_site,_before_it_settles_eV": {"r²SCAN": 3.07, "HSE06": 3.09, "DD-PBE0": 3.65, "HISS": 4.14}}, {"charge": "+1", "starting_structures": "6, of which 6 gave electrons to the conduction band", "no_form": "r²SCAN found none here, and the hybrids weren't tried."}, {"charge": "0", "starting_structures": "36, of which 7 gave electrons to the conduction band", "trapped_electrons": {"of_the_highest_filled_level": "In with 5 O has 13% (and gains 0.45 e), In with 4 O has 8% (and gains 0.31 e)", "closest_of_those_metals": "In–In at 3.04 Å, against 3.21 in the perfect film"}, "film's_change": {"furthest_move": "O by 0.73 Å", "move_over_0.5_Å": "1 O", "bonds_broken": "3 In–O", "bonds_made": "2 In–O"}, "atoms_within_3.5_Å_xyz": "In -0.73 0.77 1.74; In -0.67 -1.95 0.40; In -0.41 0.11 -2.12; O 1.34 1.29 1.43; In 2.05 1.19 -0.64; O -0.82 -1.96 -1.81; O 1.65 -0.52 -2.20; O 0.61 2.03 -1.91; O -2.04 1.36 -1.78; O -1.30 -1.28 2.42; O -2.82 -1.41 -0.13; O 1.49 -2.79 -0.15; O -2.76 0.85 1.38; O 3.40 -0.08 0.19", "trapped_electrons'_Kohn–Sham_level_eV": {"r²SCAN": 0.1, "HSE06": -0.14, "DD-PBE0": -0.69, "HISS": -0.34, "HSE06, relaxed": -0.49}, "formation_energy_eV": {"r²SCAN": 3.63, "HSE06": 3.48, "DD-PBE0": 3.5, "HISS": 4.16, "HSE06, relaxed": 3.43}}], "level_(+2/0)_from_the_conduction_edge_eV": {"r²SCAN": 0.93, "HSE06": 0.87, "DD-PBE0": 0.6, "HISS": 0.75, "HSE06, relaxed": 0.82}, "stable_charge_at_the_conduction_edge,_before_any_hop": {"r²SCAN": "+2", "HSE06": "+2", "DD-PBE0": "+2", "HISS": "+2", "HSE06, relaxed": "+2"}, "those_methods_agree_on_it": true, "levels_with_every_charge_at_the_chosen_site_eV": {"(+2/0)": {"r²SCAN": 0.28, "HSE06": 0.19, "DD-PBE0": -0.07, "HISS": 0.01}}, "notes": ["Adding this defect and undoing it lowered the cell by 0.35 eV in r²SCAN, so the search began again from the lower cell, in which the chosen O may have moved, and all values are counted from that.", "At charge 0, in r²SCAN and HSE06, the highest filled level lies over the conduction edge or within 0.3 eV of it, so in a larger cell the band may take its electrons.", "At charge 0, r²SCAN's search found a way under 0.2 eV high on which it gives electrons to the conduction band."], "note_on_the_runs": "A run of rough relaxations has up to four, with the time of all and the steps of the longest.", "run_times": ["rough r²SCAN relaxations of a search, in our DFT code, 117 runs (155 to 156 atoms): 58 to 2,114 s each on 4 vCPUs (AMD EPYC, Intel Xeon).", "relaxations with a learned potential, and not DFT, 8 runs (155 atoms): 4 to 9 s each on one shared H100.", "r²SCAN relaxation and single point, in our DFT code, 10 runs (155 to 156 atoms): 249 to 1,039 s each on 8 vCPUs (AMD EPYC, Intel Xeon).", "single points in HSE06, DD-PBE0, HISS, with the search for lower states, in our DFT code, 4 runs (155 to 156 atoms): 46 to 53 s each on one H100.", "HSE06 relaxation and single point, in our DFT code, 4 runs (155 to 156 atoms): 22 to 33 s each on one H100.", "the molecule O₂ in each method, in our DFT code (2 atoms): 331 s on 8 vCPUs (AMD EPYC 9755).", "r²SCAN force constants by finite differences, in our DFT code (156 atoms): 173 s on 8 vCPUs (AMD EPYC).", "single points in r²SCAN, HSE06, DD-PBE0, HISS, with the search for lower states, in our DFT code (156 atoms): 129 s on one H100.", "single points in HSE06, with the search for lower states, in our DFT code (156 atoms): 36 s on one H100."]}